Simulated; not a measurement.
{"formula": "SrCaZn2F8", "space_group": "I-4", "property": "Pockels effect", "method": {"name": "r²SCAN perturbation theory for χ⁽²⁾, the Raman tensors, the Born charges and the vibrations at Γ, in a clamped cell at 0 K and at low optical frequency", "program": "The DFT code, with our own scripts for combining those by Veithen, Gonze and Ghosez's formula", "known_error": "In our tests on ten bulk crystals with gaps over 1.5 eV in r²SCAN, a main entry was typically 16% from the measured one and 0.6 to 1.3 times it, but three or four times off against films of AlN and GaN, and other entries were rougher."}, "notes": ["r is in Voigt's notation, with x, y and z along a, b and c. Symmetry gives the entries that aren't listed, and all change sign in the inverted crystal.", "Each largest value is over all polarisations of the light and directions of the field. The field's sense, which isn't given, is the one that makes r positive, and its parts' signs follow that.", "A field E changes the refractive index n by −n³rE/2.", "A direction in square brackets is a lattice vector's.", "The remaining notes are on the crystal's structure and ground state.", "The gap of a halide in r²SCAN is typically 25 to 35% too narrow, by our tests."], "values": {"largest_r_pm_per_V": 0.25, "largest_n3r_pm_per_V": 0.85, "largest_n3r_over_the_permittivity_along_the_field_pm_per_V": 0.09, "of_the_largest_r": {"light_polarised": "at θ = 59° from z and φ = −44° from x", "field": "at θ = 47° from z and φ = 156° from x", "electrons_part_pm_per_V": 0.0, "ions_part_pm_per_V": 0.26, "clamped_permittivity_along_the_field": 11.1, "vibrations_that_give_most": [{"frequency_cm-1": 75, "part_pm_per_V": 0.31, "kinetic_energy": "83% on F and 12% on Zn"}, {"frequency_cm-1": 293, "part_pm_per_V": 0.17, "kinetic_energy": "75% on F and 20% on Ca"}, {"frequency_cm-1": 300, "part_pm_per_V": -0.15, "kinetic_energy": "85% on F"}]}, "of_the_largest_n3r_over_the_permittivity": {"light_polarised": "along [110]", "field": "along c", "refractive_index": 1.501, "r_pm_per_V": 0.23, "electrons_part_pm_per_V": 0.0, "ions_part_pm_per_V": 0.23, "clamped_permittivity_along_the_field": 9.1, "vibrations_that_give_most": [{"frequency_cm-1": 293, "part_pm_per_V": 0.34, "kinetic_energy": "75% on F and 20% on Ca"}, {"frequency_cm-1": 300, "part_pm_per_V": -0.3, "kinetic_energy": "85% on F"}]}, "r_pm_per_V": {"r63": -0.23, "r41": 0.19, "r51": -0.08, "r13": 0.01}, "electrons_parts_pm_per_V": {"r63": 0.0, "r41": 0.0, "r51": 0.02, "r13": 0.02}, "ions_parts_pm_per_V": {"r63": -0.23, "r41": 0.2, "r51": -0.1, "r13": -0.01}, "refractive_indices_for_light_polarised": {"across c": 1.501, "along c": 1.494}}, "structure": {"cell": {"a": 5.352, "c": 11.311}, "sites": [["Sr", "2a", 0, 0, 0], ["Ca", "2c", 0, 0.5, 0.25], ["Zn", "2b", 0, 0, 0.5], ["Zn", "2d", 0, 0.5, 0.75], ["F", "8g", 0.1619, 0.258, 0.4096], ["F", "8g", 0.1804, 0.756, 0.8332]], "relaxed_in": "r²SCAN", "starting_structure": "a calculated one from the Alexandria database"}, "ground_state": {"method": "r²SCAN", "program": "dft", "energy_above_hull_meV_per_atom": 20, "magnetic_order": "none"}, "notes_on_the_results": {"notes": ["The electrons' response keeps r²SCAN's own gap, which is about 5.9 eV on its k-mesh, though a mesh can miss the band edges. The cell is clamped, as above its acoustic resonances, so the part that a piezoelectric strain adds is left out.", "An assumed error of 0.06 eV/Å² in the force constants could change the largest r by about 0.06 pm/V.", "The product n³r is largest for about the same light and field as r.", "An assumed error of 0.06 eV/Å² in the force constants could change the r in the largest n³r over the permittivity by about 0.03 pm/V."]}, "run_times": {"this_property": ["r²SCAN DFPT Raman tensors and χ⁽²⁾ with their ground state (12 atoms, 3×3×3 k-mesh, 4×4×4 k-mesh for the density and further k-points of its own for the field's response): 34 s on 16 vCPUs (Intel Xeon).", "r²SCAN DFPT Γ-point phonons, permittivity and Born charges with their ground state (12 atoms, 75 k-points, further k-points of its own for the field's response): 33 s on 16 vCPUs (Intel Xeon).", "Together these used 18 vCPU-minutes."]}}